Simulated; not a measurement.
{"step": "CH3OH* → CH2OH* + H*", "covered_by": "C2H5*, 8 in the cell, or 5.9 a nm²", "face": "Ru(10-15)", "about": "Part of a network of reactions for the thermal atomic layer deposition of Ru on itself. The slab was cut from the crystal at rev-vdW-DF2's lattice (a = 2.711, c = 4.276 Å), and is 7.2 Å thick, with its lowest 50% of atoms held. It has narrow (0001) terraces, between steps of both close-packed sorts. In rev-vdW-DF2's tests of this slab with Cl, CO and an adatom, a finer k-mesh than the energies' moved an energy of adsorption by up to 0.01 eV (0.6%), a wider cell (where the site was the same) by 0.01 eV (0.6%), and more held layers by 0.13 eV (7.0%), where the percentages are of those energies' mean size.", "method": "Plane-wave PAW DFT in our DFT code. rev-vdW-DF2 made the structures and vibrations, from starts that learned potentials proposed, and r²SCAN+rVV10, optB88-vdW and RPBE are single points on those structures. optB88-vdW is close kin to rev-vdW-DF2, so their agreement shows little. RPBE has no dispersion, so it binds large fragments too weakly, to the slab and to each other. A star marks what is adsorbed. Energies are electronic, with no zero-point energy unless they say so. PET-MAD ran with D3 dispersion. The slab is Ru80, with its lowest 40 atoms held, in a cell of 1.35 nm² by 25 Å, with a dipole correction. Its k-mesh is 2×2 shifted for structures and 3×3 for energies, which are extrapolated from a Gaussian smearing of 0.2 eV. Each energy had a search for lower electronic states. rev-vdW-DF2's also tested for a magnet, and the other methods have spin only where it found one. In a bond or a structure the slab's atoms are marked (s) and the layer's (l), and z is from the slab's highest atom under the layer alone. Atoms count as bonded within 1.22 times the sum of their covalent radii plus 0.1 Å, and hollows of different stacking aren't told apart. Wavenumbers are with the slab held still, so by the reduced mass the stretch of a bond to one of its atoms is too low, by up to about half where that atom is much the lighter. The layer is held still too, so the stretch of a heavy atom's bond to one of its light atoms can be several times too low. The layer's copies are spectators, and whatever the equation names is added to them. Every structure has that same count, which stay whole on the slab but are arranged anew, and its energy is taken against the layer alone, as its own search arranged it, which needn't be the lowest way. What is added can squeeze the spectators into the rest of a small cell, which can cost more than on a wide face at this coverage. Only a metal atom that is added, bare or in a complex, may bond to spectators, and not if one of its ligands is their like. Any other bond to one counts as another species, and so as another step. Whether such a layer would form, or last at a process's temperature, isn't tested here. Each reactant and product is at its lowest found, in a cell of its own with the whole layer.", "the_layer_alone_in_rev-vdW-DF2": {"copies_by_their_bonds": {"C to 2 Ru; H to 1 Ru": 3, "C to 1 Ru": 2, "C to 3 Ru; H to 1 Ru (×2)": 1, "C to 2 Ru": 1, "C to 3 Ru": 1}}, "search": "The learned potential PET-MAD began 18 scans and 40 guesses with the bonds half made, tried tops in 112 further arrangements of the spectators, and refined the lowest. DFT tried 2 of its lowest paths, and a lower one may exist. Moves between sites, of the spectators too, are taken to be faster than the step.", "known_errors": ["Against 15 barriers of small molecules on Ru, Rh, Ir and NiAl, derived from measurements (three are those of functionals that match molecular beams, one of them RPBE), the mean absolute error was 0.41 eV (46% of the mean size) in rev-vdW-DF2, 0.50 (55%) in r²SCAN+rVV10, 0.35 (39%) in optB88-vdW and 0.16 (18%) in RPBE. On average rev-vdW-DF2 put the 7 from the gas 0.56 eV (77%) too low, the 5 splittings on the surface 0.29 eV (31%) too low and the 3 recombinations 0.28 eV (22%) too high. In rev-vdW-DF2, 29 differences between them of over 0.2 eV (0.87 on average) were 58% off, and 86% had the right sign. So rev-vdW-DF2 missed our pass mark (0.2 eV and 25%, with differences under 50% off and 85% right in sign). RPBE met it. Trends between faces are barely tested. No measured case had a halogen, a precursor or a large ligand, or was on Mo or a silicide.", "That check is of clean faces. Among spectators only two values were checked, water's binding among O on Ru and CO's barrier to burning among O on Rh (with 0.44 of a layer, against the measured 0.5), and the mean absolute error was 0.18 eV (20% of the mean size) in rev-vdW-DF2, 0.33 (37%) in r²SCAN+rVV10, 0.18 (21%) in optB88-vdW and 0.27 (30%) in RPBE. These are too few for a pass.", "A lower arrangement may exist. A fragment that is no step's reactant has seldom had such a start.", "Of 161 random states and tops on covered faces, a search twice as long from another seed found one lower by over 0.1 eV for 29 (18%), by 1.12 eV at most, and only a higher one for 25. It found one for 1 of the 2 that had none.", "In 14 random cases with no spin in the narrower cells, VASP's r²SCAN+rVV10 gave the saddles' heights over their two ends within 0.008 eV of this program's on average (1.0% of their mean size), and 0.04 eV at worst."], "outcome": "The top is a saddle that was converged on DFT's forces, with a negative curvature along its mode. DFT relaxations from its two sides gave the structures before and after it. Those could stop at 0.05 eV/Å, so either may be a shelf and no true minimum.", "top_above_the_reactants_eV": {"covered": {"rev-vdW-DF2": 1.12, "r²SCAN+rVV10": 1.1, "optB88-vdW": 1.24, "RPBE": 1.47, "range": "0.37 eV, 30% of their mean size (0.14 eV without RPBE)"}, "clean": {"rev-vdW-DF2": 0.41, "r²SCAN+rVV10": 0.39, "optB88-vdW": 0.52, "RPBE": 0.63}}, "top_above_the_free_molecule_eV": {"covered": {"rev-vdW-DF2": 0.59, "r²SCAN+rVV10": 0.38, "optB88-vdW": 0.74, "RPBE": 2.15, "range": "1.77 eV, 183% of their mean size (0.36 eV without RPBE)", "signs": "agree"}, "clean": {"rev-vdW-DF2": -0.61, "r²SCAN+rVV10": -0.81, "optB88-vdW": -0.52, "RPBE": 0.23}}, "top_above_the_products_eV": {"covered": {"rev-vdW-DF2": 1.11, "r²SCAN+rVV10": 1.17, "optB88-vdW": 1.04, "RPBE": 1.16, "range": "0.13 eV, 12% of their mean size (0.13 eV without RPBE)"}, "clean": {"rev-vdW-DF2": 0.85, "r²SCAN+rVV10": 0.91, "optB88-vdW": 0.9, "RPBE": 0.89}}, "reaction_energy_eV": {"covered": {"rev-vdW-DF2": 0.01, "r²SCAN+rVV10": -0.08, "optB88-vdW": 0.21, "RPBE": 0.31, "range": "0.39 eV, 256% of their mean size (0.29 eV without RPBE)", "signs": "differ"}, "clean": {"rev-vdW-DF2": -0.44, "r²SCAN+rVV10": -0.52, "optB88-vdW": -0.37, "RPBE": -0.26}}, "rise_of_the_top_from_the_clean_face_eV": {"rev-vdW-DF2": 1.2, "r²SCAN+rVV10": 1.19, "optB88-vdW": 1.25, "RPBE": 1.92, "range": "0.73 eV, 53% of their mean size (0.06 eV without RPBE)", "signs": "agree"}, "rates": {"about": "By transition-state theory, at kT/h over the highest in free energy of the top and the two sides, with no tunnelling, diffusion or count of equivalent paths. Where two fragments meet, a constant is per site, and is to be multiplied by both coverages. The adsorbate's atoms vibrate harmonically on a rigid slab, with imaginary modes and those under 50 cm⁻¹ raised to that, which understates the entropy of what is loosely bound. They leave out the layer's own vibrations and the entropy of its arrangements.", "°C": [200, 300, 400], "forward": {"rev-vdW-DF2_zero_point_change_to_the_top_eV": -0.18, "rev-vdW-DF2_prefactor_over_the_top_at_300_°C_per_s": "1.1e+12", "log10_rate_constant_per_s": {"rev-vdW-DF2": [2.0, 3.8, 5.0], "r²SCAN+rVV10": [2.2, 4.0, 5.2], "optB88-vdW": [0.7, 2.7, 4.1], "RPBE": [-1.7, 0.7, 2.4], "range": [3.9, 3.3, 2.8], "range_without_RPBE": [1.5, 1.3, 1.1]}}, "backward": {"rev-vdW-DF2_zero_point_change_to_the_top_eV": -0.03, "rev-vdW-DF2_prefactor_over_the_top_at_300_°C_per_s": "6.0e+12", "log10_rate_constant_per_s": {"rev-vdW-DF2": [1.3, 3.3, 4.8], "r²SCAN+rVV10": [0.6, 2.8, 4.3], "optB88-vdW": [2.1, 4.0, 5.3], "RPBE": [0.7, 2.9, 4.4], "range": [1.5, 1.2, 1.0], "range_without_RPBE": [1.5, 1.2, 1.0]}}, "from_the_gas": {"about": "Of an ideal gas that is trapped at every collision, and then either leaves or takes this step, on 15 sites a nm². It assumes a free way to where the path begins, which may be a ready hole in the layer, so the real chance may be orders of magnitude lower.", "collisions_per_site_and_s_at_10_Pa": [14000.0, 13000.0, 12000.0], "log10_chance_per_collision_if_the_way_in_is_free": {"rev-vdW-DF2": [-9.8, -8.8, -8.1], "r²SCAN+rVV10": [-7.6, -7.0, -6.6], "optB88-vdW": [-11.4, -10.1, -9.2], "RPBE": [-26.4, -22.6, -19.8], "range": [18.8, 15.6, 13.2], "range_without_RPBE": [3.8, 3.1, 2.6]}}}, "in_rev-vdW-DF2": {"apart": {"CH3OH*": "O to 1 Ru", "CH2OH*": "C to 1 Ru; O to 1 Ru", "H*": "H to 2 Ru"}, "along_the_path": {"before": {"eV_against_the_top_on_the_structures_mesh": -0.48, "parting_C1–H2_Å": 1.1, "bonded": "O to 1 Ru"}, "top": {"eV_against_the_top_on_the_structures_mesh": 0.0, "parting_C1–H2_Å": 1.44, "bonded": "C to 1 Ru; H to 1 Ru; O to 1 Ru"}, "after": {"eV_against_the_top_on_the_structures_mesh": -0.55, "parting_C1–H2_Å": 2.41, "bonded": "C to 1 Ru; H to 2 Ru; O to 1 Ru"}}, "at_the_top": {"bonds_to_the_slab_Å": {"C1–Ru(s)": [2.27], "H2–Ru(s)": [1.77], "O5–Ru(s)": [2.32]}, "own_bonds_Å": {"C1–H3": 1.1, "C1–H4": 1.1, "C1–O5": 1.42, "O5–H6": 1.01}, "bader_charge_e": -0.17, "bader_charges_e": {"C1": 0.3, "H2": -0.02, "H3": 0.05, "H4": 0.04, "O5": -1.06, "H6": 0.51}, "work_function_eV": {"the_layer_alone": 3.86, "with_it": 3.62}, "wavenumbers_cm-1": "837i 159 173 255 276 382 638 759 786 958 1070 1159 1301 1370 1533 2874 2919 2967", "to_the_nearest_spectators_Å": ["H3–H(l) 2.07", "H6–H(l) 2.19", "O5–H(l) 2.40"], "structure_Å": "C1 0.00 0.00 1.48; H2 -0.47 0.53 0.23; H3 0.89 0.23 2.09; H4 -0.90 0.42 1.97; O5 -0.08 -1.42 1.36; H6 -0.81 -1.61 0.69; Ru(s) 1.21 0.81 -0.26; Ru(s) 1.52 -1.86 -0.26; H(l) 2.55 1.45 2.27; H(l) -2.88 -0.91 0.92; H(l) -1.76 -2.95 2.12"}}, "notes": ["In RPBE the reactant lies above the free molecule at this structure, so barriers and rates from that state mean little there."], "run_times": ["a search for a fragment's layers with the learned potential PET-MAD (178 atoms): 8,970 s on 16 vCPUs (AMD EPYC).", "anneals by molecular dynamics, and relaxations with a learned potential, and not DFT (136 atoms): 132 s on one shared H100.", "relaxations with a learned potential, and not DFT (136 atoms): 3 s on one shared H100.", "rev-vdW-DF2 relaxation of a slab in our DFT code, 5 runs (136 atoms): 249 to 534 s each on 16 vCPUs (AMD EPYC, Intel Xeon).", "rev-vdW-DF2 single point on a slab in our DFT code, with a search for lower electronic states, 3 runs (136 to 142 atoms): 41 to 994 s each on 16 vCPUs (AMD EPYC, Intel Xeon).", "a search for a fragment's poses with the learned potential PET-MAD (86 atoms): 232 s on 16 vCPUs (AMD EPYC).", "a search for a step's saddles with the learned potential PET-MAD, 2 runs (86 to 142 atoms): 719 to 2,933 s each on 16 vCPUs (AMD EPYC, Intel Xeon).", "a search for a fragment's poses among spectators with the learned potential PET-MAD (142 atoms): 1,343 s on 16 vCPUs (Intel Xeon).", "rev-vdW-DF2 search for a saddle and its ends in our DFT code, with the learned potential PET-MAD choosing the steps (142 atoms): 1,194 s on 16 vCPUs (AMD EPYC).", "r²SCAN+rVV10 single point on a slab in our DFT code, with a search for lower electronic states, 2 runs (136 to 142 atoms): 219 to 594 s each on 16 vCPUs (AMD EPYC, Intel Xeon).", "optB88-vdW single point on a slab in our DFT code, with a search for lower electronic states, 2 runs (136 to 142 atoms): 66 to 77 s each on 16 vCPUs (AMD EPYC).", "RPBE single point on a slab in our DFT code, with a search for lower electronic states, 2 runs (136 to 142 atoms): 75 to 96 s each on 16 vCPUs (AMD EPYC, Intel Xeon).", "rev-vdW-DF2 force constants of an adsorbate by finite differences in our DFT code (142 atoms): 1,346 s on 16 vCPUs (Intel Xeon)."]}